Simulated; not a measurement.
{"formula": "Sb2S3", "space_group": "Pnma", "property": "lattice thermal conductivity", "of": {"temperature_K": 300}, "method": {"name": "the phonons' Boltzmann equation with three-phonon, four-phonon and isotope scattering, and wave-like tunnelling between branches, on forces from r²SCAN+rVV10", "program": "Our DFT code, phono3py 4.13 and FourPhonon 1.3, with our own scripts for the force constants", "known_error": "In our test of r²SCAN+rVV10 near 300 K on 14 crystals of layers or chains, and none of molecules, it was typically a factor of 1.4 from the measured value, and mostly too high."}, "notes": ["The conductivity is a mean over directions, for the perfect lattice as it is at 0 K, whether or not that survives to this temperature.", "The force constants were fitted to the forces in 70 randomly displaced supercells, with Born charges found by perturbation theory in our DFT code with r²SCAN.", "The strongest bonds set the cubic forces' share, which says little of a loosely held atom.", "The carriers' medians are weighted by the heat that each mode carries, and that of the free path needn't be the product of the other two. These medians follow whichever modes still carry the heat, so more scattering can raise them.", "The carriers' speed along a direction is only its part that way, and the figures that name no direction are of the mean.", "Branches are counted from the lowest at each wavevector.", "The phonons' mesh has 325 wavevectors, and a listed mode's share of the heat is that of all its equivalent wavevectors together. The modes nearest Γ also stand for the longer waves that the mesh misses, so their shares, and those of the lowest frequencies, depend on the mesh.", "Tunnelling between branches is in the conductivity, and is left out of the shares of the heat and of the medians.", "The grains' walls are taken to scatter every phonon. The values by axis within one grain have the bulk crystal's tunnelling.", "An element's sites are numbered in the order in which the structure lists them.", "Wavevectors q are in the reciprocal axes of the conventional cell.", "The values leave out spin–orbit coupling.", "The remaining notes are on the crystal's structure and ground state.", "The gap in r²SCAN+rVV10 is typically 20 to 30% too narrow, by our tests."], "caution": "Some of these results are doubtful; see the notes after them.", "values": {"conductivity_W_per_m_K": 1.5, "conductivity_by_axis_W_per_m_K": {"a": 0.59, "b": 2.8, "c": 0.97}, "isotopically_pure_conductivity_W_per_m_K": 1.5, "conductivity_in_100_nm_grains_W_per_m_K": 1.2, "conductivity_by_axis_within_one_100_nm_grain_W_per_m_K": {"a": 0.39, "b": 2.3, "c": 0.77}, "frequency_below_which_heat_is_carried_in_100_nm_grains_cm-1": {"50%": 41, "90%": 133}, "percent_of_heat_by_the_lowest_three_branches_in_100_nm_grains": 44, "lattice_thermal_diffusivity_mm2_per_s": 0.93, "isochoric_heat_capacity_MJ_per_m3_K": 1.56, "heat_carriers": {"median_free_path_nm": 14, "median_speed_km_per_s": 1.8, "median_lifetime_ps": 8.6, "percent_of_heat_capacity_that_carries_half_the_heat": 1.0}, "heat_carriers_along_the_best_direction": {"median_speed_km_per_s": 1.7, "median_lifetime_ps": 5.4, "percent_of_heat_capacity_that_carries_half_the_heat": 1.6}, "heat_carriers_along_the_worst_direction": {"median_speed_km_per_s": 1.3, "median_lifetime_ps": 29, "percent_of_heat_capacity_that_carries_half_the_heat": 0.07}, "frequency_below_which_heat_is_carried_cm-1": {"50%": 32, "90%": 111}, "percent_of_heat_by_frequency_cm-1": {"0 to 20": 29, "20 to 40": 31, "40 to 60": 13, "60 to 80": 9, "80 to 100": 5, "100 to 120": 4, "120 to 140": 2, "140 to 160": 2, "over 160": 5}, "percent_of_heat_by_branch": {"1": 19, "2": 20, "3": 17, "4": 3, "5": 5, "6": 3, "7 to 60": 32}, "modes_that_carry_the_most_heat": [{"branch": 3, "at": "q = (0, 1/13, 0)", "equivalent_wavevectors": 2, "frequency_cm-1": 30, "speed_km_per_s": 4.3, "lifetime_ps": 24, "percent_of_heat": 4.1}, {"branch": 3, "at": "q = (1/5, 1/13, 0)", "equivalent_wavevectors": 4, "frequency_cm-1": 32, "speed_km_per_s": 3.9, "lifetime_ps": 18, "percent_of_heat": 3.7}, {"branch": 2, "at": "q = (0, 1/13, 0)", "equivalent_wavevectors": 2, "frequency_cm-1": 17, "speed_km_per_s": 2.6, "lifetime_ps": 41, "percent_of_heat": 2.5}, {"branch": 3, "at": "q = (1/5, 0, 0)", "equivalent_wavevectors": 2, "frequency_cm-1": 15, "speed_km_per_s": 2.4, "lifetime_ps": 51, "percent_of_heat": 2.3}, {"branch": 2, "at": "q = (1/5, 1/13, 0)", "equivalent_wavevectors": 4, "frequency_cm-1": 19, "speed_km_per_s": 2.3, "lifetime_ps": 29, "percent_of_heat": 2.1}, {"branch": 1, "at": "q = (0, 1/13, 0)", "equivalent_wavevectors": 2, "frequency_cm-1": 11, "speed_km_per_s": 1.8, "lifetime_ps": 74, "percent_of_heat": 2.1}, {"branch": 1, "at": "q = (1/5, 0, 0)", "equivalent_wavevectors": 2, "frequency_cm-1": 8, "speed_km_per_s": 1.3, "lifetime_ps": 150, "percent_of_heat": 1.9}, {"branch": 1, "at": "q = (1/5, 1/13, 1/5)", "equivalent_wavevectors": 8, "frequency_cm-1": 18, "speed_km_per_s": 1.8, "lifetime_ps": 22, "percent_of_heat": 1.9}], "heat_capacity_weighted_anharmonic_linewidth_percent_of_frequency": 5.9, "cubic_forces_at_classical_thermal_displacements_percent_of_harmonic": 17, "four_phonon_percent_of_heat_carrying_phonons_scattering": 13, "tunnelling_percent_of_conductivity": 18}, "measured": ["Measured: thermal conductivity 1.3 W/(m K) (300 K)."], "structure": {"cell": {"a": 11.479, "b": 3.842, "c": 11.215}, "sites": [["Sb", "4c", 0.0289, 0.25, 0.1732], ["Sb", "4c", 0.3526, 0.25, 0.965], ["S", "4c", 0.0496, 0.25, 0.6223], ["S", "4c", 0.2045, 0.25, 0.3091], ["S", "4c", 0.376, 0.25, 0.5608]], "relaxed_in": "r²SCAN+rVV10", "starting_structure": "a calculated one from the Materials Project"}, "ground_state": {"method": "r²SCAN+rVV10", "program": "our DFT code", "energy_above_hull_meV_per_atom": 0, "magnetic_order": "none"}, "notes_on_the_results": {"notes": ["Across weak bonds the value is the least sure: in three layered crystals, other random supercells moved it by 11 to 24%, and the ratio of the best direction to the worst by up to 37%. The middle principal value, 0.97, may be too high, since 26% of it is tunnelling between modes, which this method overestimates across weakly bound chains or molecules.", "The conductivity would be 15% higher without four-phonon scattering, and 1% lower in the relaxation-time approximation.", "Our own correction for the longest sound waves, which phono3py's mesh samples poorly, gives 12% of the conductivity.", "Tunnelling isn't calculated again for the mean values without four-phonon scattering, with one isotope of each element and in grains, but is held at 0.27 W/(m K).", "By the fitted force constants, the lowest optical mode at Γ is 23 cm⁻¹, moving the atoms mostly along b, with 83% of its kinetic energy on Sb (62% on Sb2 and 21% on Sb1) and 17% on S; and the lowest mode of the waves that double the cell, at q = (1/2, 0, 0), is 18 cm⁻¹, moving the atoms mostly along b, with 78% of its kinetic energy on Sb (48% on Sb2 and 29% on Sb1) and 22% on S. Under 40 cm⁻¹ the fit can be off by tens of cm⁻¹, and can hide a weak instability.", "At 300 K its phonons are strongly damped. Heat then also shifts their frequencies, which is left out, and can change the value by a third or more.", "A separate calculation of its harmonic spectrum, by frozen waves, found no imaginary mode at its own wavevectors.", "The remaining notes are on the crystal's structure and ground state.", "The crystal's relaxation began in space group Pmn2_1 with 20 atoms in the primitive cell, and ended within 0.03 Å of the higher symmetry of space group Pnma.", "Only estimates put some other structures of this formula higher, so one may still be lower. They rest partly on a stored DFT result in ABINIT's r²SCAN, shifted by a fit to the scale of our DFT code's r²SCAN+rVV10, and partly on a structure that a learned potential relaxed, and DFT didn't."]}, "run_times": {"this_property": ["Drawing of randomly displaced supercells: 2 s on 4 vCPUs (AMD EPYC).", "Our DFT code, r²SCAN+rVV10 single point, 74 runs: from 16 s (60 atoms, 2×2×2 k-mesh) to 52 s (100 atoms, 2×2×2 k-mesh) on 16 vCPUs (AMD EPYC), summing to 31 min.", "Our DFT code, r²SCAN DFPT permittivity and Born charges with their ground state (20 atoms, 32 k-points, further k-points of its own for the field's response): 81 s on 16 vCPUs (AMD EPYC).", "phono3py and FourPhonon, phonon Boltzmann transport with three-phonon scattering and randomly sampled four-phonon processes, after a fit of force constants to given forces (20 atoms, 325 three-phonon q-points): 3.4 min on 16 vCPUs (AMD EPYC).", "Together these used 9.6 vCPU-hours."]}}